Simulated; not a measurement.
{"series": "HfO2 with n Zr on cation sites, in a cell of 32 formula units, with the dopants filling adjacent cation planes in turn, normal to the polar phase's b axis, stress-free", "what_changes": "the number n", "about": "These values are gathered from the members' own records, and the series may have further members that aren't given here. A pair of members is compared in the methods that have both. The methods disagree on it if two put it in opposite orders, each by more than any stated margin, and it's otherwise too close to tell if one is within that margin. Signs are counted likewise. A percentage is null where the mean size is within the margin. Agreement between methods doesn't show that they're right.", "quantities": [{"quantity": "the monoclinic (P2₁/c) phase's energy over the polar phase's, in meV per formula unit", "methods_and_checks": ["DFT, from structures that the learned potential PET-MAD proposed. Each semilocal functional has its own relaxations, and any other method is a single point on those of r²SCAN+rVV10. The nearest checks against measurements follow, for r²SCAN+rVV10. The tetragonal phase's energy over the monoclinic's at 0 K, against the heats of that change in hot HfO2 and ZrO2: 28% too high on 2 values (mark 30%); the change is 98% off. This missed our marks. Whether the dopants with which one lab found a high remanent polarisation (Y, La, Sr, Ba, Nd, Sm and Er) favour polar over monoclinic HfO2, at 6.25%, more than those with a low one (Al, Ga, In, Mg, Co and Ni): 42 of 42 pairs go the right way. This met our marks. The order within either group wasn't tested. Which way HfO2's phases move with more Y, Sr, Ba, Mg or Ce, against experiment: 5 of 6 go the right way. This met our marks. The wrong one is Mg's."], "members": [{"member": "n = 0 (Hf32O64)", "r²SCAN+rVV10": -44.2, "r²SCAN": -61.7, "PBEsol": -60.8, "LDA": -49.6, "HSE06": -69.3, "RPA@r²SCAN": -45.1}, {"member": "n = 8 (Hf24Zr8O64)", "r²SCAN+rVV10": -41.3, "r²SCAN": -58.5, "PBEsol": -58.4, "LDA": -46.7, "HSE06": -67.4}, {"member": "n = 16 (Hf16Zr16O64)", "r²SCAN+rVV10": -38.4, "r²SCAN": -55.3, "PBEsol": -56.2, "LDA": -43.8, "HSE06": -65.6}, {"member": "n = 24 (Zr24Hf8O64)", "r²SCAN+rVV10": -36.3, "r²SCAN": -52.9, "PBEsol": -54.4, "LDA": -41.6, "HSE06": -63.8}], "agreement": {"margin": 2.0, "all methods": {"on_each_member's_sign": {"agree": 4, "disagree": 0}, "on_each_pair's_order": {"agree": 3, "disagree": 0, "too_close_to_tell": 3}}, "r²SCAN against r²SCAN+rVV10": {"on_each_member's_sign": {"agree": 4, "disagree": 0}, "on_each_pair's_order": {"agree": 6, "disagree": 0}, "mean_difference": -17.1, "mean_absolute_difference_as_percent_of_the_mean_size": 42.6, "mean_absolute_difference_in_changes_between_members_as_percent_of_their_mean_size": 11.3}, "PBEsol against r²SCAN+rVV10": {"on_each_member's_sign": {"agree": 4, "disagree": 0}, "on_each_pair's_order": {"agree": 5, "disagree": 0, "too_close_to_tell": 1}, "mean_difference": -17.4, "mean_absolute_difference_as_percent_of_the_mean_size": 43.4, "mean_absolute_difference_in_changes_between_members_as_percent_of_their_mean_size": 19.5}, "LDA against r²SCAN+rVV10": {"on_each_member's_sign": {"agree": 4, "disagree": 0}, "on_each_pair's_order": {"agree": 6, "disagree": 0}, "mean_difference": -5.38, "mean_absolute_difference_as_percent_of_the_mean_size": 13.4, "mean_absolute_difference_in_changes_between_members_as_percent_of_their_mean_size": 1.1}, "HSE06 against r²SCAN+rVV10": {"on_each_member's_sign": {"agree": 4, "disagree": 0}, "on_each_pair's_order": {"agree": 3, "disagree": 0, "too_close_to_tell": 3}, "mean_difference": -26.5, "mean_absolute_difference_as_percent_of_the_mean_size": 66.1, "mean_absolute_difference_in_changes_between_members_as_percent_of_their_mean_size": 31.2}}}, {"quantity": "the tetragonal (P4₂/nmc) phase's energy over the polar phase's, in meV per formula unit", "methods_and_checks": ["DFT, from structures that the learned potential PET-MAD proposed. Each semilocal functional has its own relaxations, and any other method is a single point on those of r²SCAN+rVV10. The nearest checks against measurements follow, for r²SCAN+rVV10. The tetragonal phase's energy over the monoclinic's at 0 K, against the heats of that change in hot HfO2 and ZrO2: 28% too high on 2 values (mark 30%); the change is 98% off. This missed our marks. Whether the dopants with which one lab found a high remanent polarisation (Y, La, Sr, Ba, Nd, Sm and Er) favour polar over monoclinic HfO2, at 6.25%, more than those with a low one (Al, Ga, In, Mg, Co and Ni): 42 of 42 pairs go the right way. This met our marks. The order within either group wasn't tested. Which way HfO2's phases move with more Y, Sr, Ba, Mg or Ce, against experiment: 5 of 6 go the right way. This met our marks. The wrong one is Mg's."], "members": [{"member": "n = 0 (Hf32O64)", "r²SCAN+rVV10": 81.3, "r²SCAN": 82.7, "PBEsol": 75.3, "LDA": 68.3, "HSE06": 77.2, "RPA@r²SCAN": 74.4}, {"member": "n = 8 (Hf24Zr8O64)", "r²SCAN+rVV10": 67.7, "PBEsol": 63.0, "LDA": 53.7, "HSE06": 65.9}, {"member": "n = 16 (Hf16Zr16O64)", "r²SCAN+rVV10": 54.4, "r²SCAN": 56.9, "PBEsol": 50.9, "LDA": 39.6, "HSE06": 54.3}, {"member": "n = 24 (Zr24Hf8O64)", "r²SCAN+rVV10": 40.4, "r²SCAN": 43.4, "PBEsol": 38.3, "LDA": 24.6, "HSE06": 43.0}]}, {"quantity": "the polar phase's gap, in eV", "methods_and_checks": ["DFT, from structures that the learned potential PET-MAD proposed. Each semilocal functional has its own relaxations, and any other method is a single point on those of r²SCAN+rVV10. The gap counts a defect's level. The nearest checks against measurements follow. The HSE06 gap, against a film of Hf0.5Zr0.5O2: 6% too high on 1 value (mark 10%). This met our marks."], "members": [{"member": "n = 0 (Hf32O64)", "r²SCAN+rVV10": 4.98, "r²SCAN": 4.98, "PBEsol": 4.38, "LDA": 4.37, "HSE06": 6.14, "G₀W₀@r²SCAN": 6.47}, {"member": "n = 8 (Hf24Zr8O64)", "r²SCAN+rVV10": 4.66, "r²SCAN": 4.65, "PBEsol": 4.12, "LDA": 4.15, "HSE06": 5.82}, {"member": "n = 16 (Hf16Zr16O64)", "r²SCAN+rVV10": 4.66, "r²SCAN": 4.66, "PBEsol": 4.1, "LDA": 4.11, "HSE06": 5.8}, {"member": "n = 24 (Zr24Hf8O64)", "r²SCAN+rVV10": 4.51, "r²SCAN": 4.5, "PBEsol": 3.97, "LDA": 3.99, "HSE06": 5.64}], "agreement": {"margin": 0.03, "all methods": {"on_each_member's_sign": {"agree": 4, "disagree": 0}, "on_each_pair's_order": {"agree": 5, "disagree": 0, "too_close_to_tell": 1}}, "r²SCAN against r²SCAN+rVV10": {"on_each_member's_sign": {"agree": 4, "disagree": 0}, "on_each_pair's_order": {"agree": 5, "disagree": 0, "too_close_to_tell": 1}, "mean_difference": -0.005, "mean_absolute_difference_as_percent_of_the_mean_size": 0.1, "mean_absolute_difference_in_changes_between_members_as_percent_of_their_mean_size": 2.8}, "PBEsol against r²SCAN+rVV10": {"on_each_member's_sign": {"agree": 4, "disagree": 0}, "on_each_pair's_order": {"agree": 5, "disagree": 0, "too_close_to_tell": 1}, "mean_difference": -0.56, "mean_absolute_difference_as_percent_of_the_mean_size": 11.9, "mean_absolute_difference_in_changes_between_members_as_percent_of_their_mean_size": 14.2}, "LDA against r²SCAN+rVV10": {"on_each_member's_sign": {"agree": 4, "disagree": 0}, "on_each_pair's_order": {"agree": 5, "disagree": 0, "too_close_to_tell": 1}, "mean_difference": -0.547, "mean_absolute_difference_as_percent_of_the_mean_size": 11.6, "mean_absolute_difference_in_changes_between_members_as_percent_of_their_mean_size": 23.4}, "HSE06 against r²SCAN+rVV10": {"on_each_member's_sign": {"agree": 4, "disagree": 0}, "on_each_pair's_order": {"agree": 5, "disagree": 0, "too_close_to_tell": 1}, "mean_difference": 1.15, "mean_absolute_difference_as_percent_of_the_mean_size": 24.4, "mean_absolute_difference_in_changes_between_members_as_percent_of_their_mean_size": 7.8}}}, {"quantity": "the barrier to uniform reversal by the tetragonal structure, in meV per formula unit", "methods_and_checks": ["DFT, from structures that the learned potential PET-MAD proposed. Each semilocal functional has its own relaxations, and any other method is a single point on those of r²SCAN+rVV10. A barrier is its top over the starting state, so it leaves out the larger climb from any lower structure on the way. Barriers have no measured values. The nearest checks against measurements follow, for r²SCAN+rVV10. The steepest slope of a uniform reversal's energy against its polarisation, on the route where it's least, against the coercive fields along c of (111) HfO2 films with Ce, Y or Zr: 7.7 times as large on 5 values (mark 50%). This missed our marks. Films switch by nuclei and moving walls."], "members": [{"member": "n = 0 (Hf32O64)", "r²SCAN+rVV10": 85.6, "r²SCAN": 84.6, "PBEsol": 79.8, "LDA": 78.9, "HSE06": 80.2, "RPA@r²SCAN": 83.9}, {"member": "n = 8 (Hf24Zr8O64)", "r²SCAN+rVV10": 73.8, "r²SCAN": 72.8, "PBEsol": 69.4, "LDA": 67.7, "HSE06": 70.1}, {"member": "n = 16 (Hf16Zr16O64)", "r²SCAN+rVV10": 62.7, "r²SCAN": 61.6, "PBEsol": 59.6, "LDA": 57.3, "HSE06": 59.5}, {"member": "n = 24 (Zr24Hf8O64)", "r²SCAN+rVV10": 52.0, "r²SCAN": 50.8, "PBEsol": 50.2, "LDA": 47.8, "HSE06": 49.9}], "agreement": {"margin": 2.0, "all methods": {"on_each_member's_sign": {"agree": 4, "disagree": 0}, "on_each_pair's_order": {"agree": 6, "disagree": 0}}, "r²SCAN against r²SCAN+rVV10": {"on_each_member's_sign": {"agree": 4, "disagree": 0}, "on_each_pair's_order": {"agree": 6, "disagree": 0}, "mean_difference": -1.08, "mean_absolute_difference_as_percent_of_the_mean_size": 1.6, "mean_absolute_difference_in_changes_between_members_as_percent_of_their_mean_size": 0.6}, "PBEsol against r²SCAN+rVV10": {"on_each_member's_sign": {"agree": 4, "disagree": 0}, "on_each_pair's_order": {"agree": 6, "disagree": 0}, "mean_difference": -3.77, "mean_absolute_difference_as_percent_of_the_mean_size": 5.5, "mean_absolute_difference_in_changes_between_members_as_percent_of_their_mean_size": 11.9}, "LDA against r²SCAN+rVV10": {"on_each_member's_sign": {"agree": 4, "disagree": 0}, "on_each_pair's_order": {"agree": 6, "disagree": 0}, "mean_difference": -5.6, "mean_absolute_difference_as_percent_of_the_mean_size": 8.2, "mean_absolute_difference_in_changes_between_members_as_percent_of_their_mean_size": 7.3}, "HSE06 against r²SCAN+rVV10": {"on_each_member's_sign": {"agree": 4, "disagree": 0}, "on_each_pair's_order": {"agree": 6, "disagree": 0}, "mean_difference": -3.6, "mean_absolute_difference_as_percent_of_the_mean_size": 5.3, "mean_absolute_difference_in_changes_between_members_as_percent_of_their_mean_size": 9.3}}}, {"quantity": "the barrier to uniform reversal across the cation planes, in meV per formula unit", "methods_and_checks": ["DFT, from structures that the learned potential PET-MAD proposed. Each semilocal functional has its own relaxations, and any other method is a single point on those of r²SCAN+rVV10. A barrier is its top over the starting state, so it leaves out the larger climb from any lower structure on the way. Barriers have no measured values. The nearest checks against measurements follow, for r²SCAN+rVV10. The steepest slope of a uniform reversal's energy against its polarisation, on the route where it's least, against the coercive fields along c of (111) HfO2 films with Ce, Y or Zr: 7.7 times as large on 5 values (mark 50%). This missed our marks. Films switch by nuclei and moving walls."], "members": [{"member": "n = 0 (Hf32O64)", "r²SCAN+rVV10": 167.7, "r²SCAN": 182.0, "PBEsol": 170.5, "LDA": 166.2, "HSE06": 200.1, "RPA@r²SCAN": 180.2}, {"member": "n = 8 (Hf24Zr8O64)", "r²SCAN+rVV10": 158.2, "r²SCAN": 172.1, "PBEsol": 161.7, "LDA": 157.5, "HSE06": 191.0}, {"member": "n = 16 (Hf16Zr16O64)", "r²SCAN+rVV10": 149.3, "r²SCAN": 163.1, "PBEsol": 153.4, "LDA": 149.3, "HSE06": 182.5}, {"member": "n = 24 (Zr24Hf8O64)", "r²SCAN+rVV10": 138.9, "r²SCAN": 152.3, "PBEsol": 143.8, "LDA": 139.7, "HSE06": 172.8}], "agreement": {"margin": 2.0, "all methods": {"on_each_member's_sign": {"agree": 4, "disagree": 0}, "on_each_pair's_order": {"agree": 6, "disagree": 0}}, "r²SCAN against r²SCAN+rVV10": {"on_each_member's_sign": {"agree": 4, "disagree": 0}, "on_each_pair's_order": {"agree": 6, "disagree": 0}, "mean_difference": 13.9, "mean_absolute_difference_as_percent_of_the_mean_size": 9.0, "mean_absolute_difference_in_changes_between_members_as_percent_of_their_mean_size": 2.9}, "PBEsol against r²SCAN+rVV10": {"on_each_member's_sign": {"agree": 4, "disagree": 0}, "on_each_pair's_order": {"agree": 6, "disagree": 0}, "mean_difference": 3.83, "mean_absolute_difference_as_percent_of_the_mean_size": 2.5, "mean_absolute_difference_in_changes_between_members_as_percent_of_their_mean_size": 7.2}, "LDA against r²SCAN+rVV10": {"on_each_member's_sign": {"agree": 4, "disagree": 0}, "on_each_pair's_order": {"agree": 6, "disagree": 0}, "mean_difference": -0.35, "mean_absolute_difference_as_percent_of_the_mean_size": 0.5, "mean_absolute_difference_in_changes_between_members_as_percent_of_their_mean_size": 8.0}, "HSE06 against r²SCAN+rVV10": {"on_each_member's_sign": {"agree": 4, "disagree": 0}, "on_each_pair's_order": {"agree": 6, "disagree": 0}, "mean_difference": 33.1, "mean_absolute_difference_as_percent_of_the_mean_size": 21.5, "mean_absolute_difference_in_changes_between_members_as_percent_of_their_mean_size": 5.1}}}, {"quantity": "the barrier on the lowest free path found, in meV per formula unit", "methods_and_checks": ["DFT, from structures that the learned potential PET-MAD proposed. Each semilocal functional has its own relaxations, and any other method is a single point on those of r²SCAN+rVV10. A barrier is its top over the starting state, so it leaves out the larger climb from any lower structure on the way. On a free path the rows of atoms needn't reverse in step, so its barrier depends on the cell's size. The main method is r²SCAN+rVV10. The other methods have only the saddle that is highest in the main one. Barriers have no measured values. The nearest checks against measurements follow, for r²SCAN+rVV10. The steepest slope of a uniform reversal's energy against its polarisation, on the route where it's least, against the coercive fields along c of (111) HfO2 films with Ce, Y or Zr: 7.7 times as large on 5 values (mark 50%). This missed our marks. Films switch by nuclei and moving walls."], "members": [{"member": "n = 0 (Hf32O64)", "r²SCAN+rVV10": 60.9, "r²SCAN": 65.4, "PBEsol": 60.0, "LDA": 59.7}, {"member": "n = 8 (Hf24Zr8O64)", "r²SCAN+rVV10": 62.0, "r²SCAN": 66.2, "PBEsol": 60.8, "LDA": 60.7}, {"member": "n = 16 (Hf16Zr16O64)", "r²SCAN+rVV10": 58.7, "r²SCAN": 63.5, "PBEsol": 58.1, "LDA": 58.0}, {"member": "n = 24 (Zr24Hf8O64)", "r²SCAN+rVV10": 49.2, "r²SCAN": 48.8, "PBEsol": 47.5, "LDA": 42.3, "HSE06": 49.0}]}, {"quantity": "the polarisation that reverses by the tetragonal structure, in μC/cm²", "methods_and_checks": ["DFT, from structures that the learned potential PET-MAD proposed. Each semilocal functional has its own relaxations, and any other method is a single point on those of r²SCAN+rVV10. The nearest checks against measurements follow, for r²SCAN+rVV10. The polarisation by the tetragonal route, against spontaneous ones inferred from Y-doped HfO2 films: 12% off on 3 values (mark 20%). This met our marks. That polarisation, against √3 times the remanent one of (111) HfO2 films with Ce, Y or Zr: 2.1 times as large on 5 values (mark 20%); the changes are 46% off; 2 of 2 go the right way. This missed our marks. A remanent value counts only the part of a film that is polar and switches."], "members": [{"member": "n = 0 (Hf32O64)", "r²SCAN+rVV10": 53.9, "r²SCAN": 52.2, "PBEsol": 54.4, "LDA": 56.9}, {"member": "n = 8 (Hf24Zr8O64)", "r²SCAN+rVV10": 53.8, "r²SCAN": 52.1, "PBEsol": 54.5, "LDA": 56.8}, {"member": "n = 16 (Hf16Zr16O64)", "r²SCAN+rVV10": 53.6, "r²SCAN": 51.8, "PBEsol": 54.3, "LDA": 56.5}, {"member": "n = 24 (Zr24Hf8O64)", "r²SCAN+rVV10": 53.8, "r²SCAN": 51.9, "PBEsol": 54.5, "LDA": 56.6}], "agreement": {"margin": 0.3, "all methods": {"on_each_member's_sign": {"agree": 4, "disagree": 0}, "on_each_pair's_order": {"agree": 0, "disagree": 0, "too_close_to_tell": 6}}, "r²SCAN against r²SCAN+rVV10": {"on_each_member's_sign": {"agree": 4, "disagree": 0}, "on_each_pair's_order": {"agree": 0, "disagree": 0, "too_close_to_tell": 6}, "mean_difference": -1.77, "mean_absolute_difference_as_percent_of_the_mean_size": 3.3, "mean_absolute_difference_in_changes_between_members_as_percent_of_their_mean_size": null}, "PBEsol against r²SCAN+rVV10": {"on_each_member's_sign": {"agree": 4, "disagree": 0}, "on_each_pair's_order": {"agree": 0, "disagree": 0, "too_close_to_tell": 6}, "mean_difference": 0.65, "mean_absolute_difference_as_percent_of_the_mean_size": 1.2, "mean_absolute_difference_in_changes_between_members_as_percent_of_their_mean_size": null}, "LDA against r²SCAN+rVV10": {"on_each_member's_sign": {"agree": 4, "disagree": 0}, "on_each_pair's_order": {"agree": 0, "disagree": 0, "too_close_to_tell": 6}, "mean_difference": 2.93, "mean_absolute_difference_as_percent_of_the_mean_size": 5.4, "mean_absolute_difference_in_changes_between_members_as_percent_of_their_mean_size": null}}}, {"quantity": "the polarisation that reverses across the cation planes, in μC/cm²", "methods_and_checks": ["DFT, from structures that the learned potential PET-MAD proposed. Each semilocal functional has its own relaxations, and any other method is a single point on those of r²SCAN+rVV10. The nearest checks against measurements follow, for r²SCAN+rVV10. The polarisation by the tetragonal route, against spontaneous ones inferred from Y-doped HfO2 films: 12% off on 3 values (mark 20%). This met our marks. That polarisation, against √3 times the remanent one of (111) HfO2 films with Ce, Y or Zr: 2.1 times as large on 5 values (mark 20%); the changes are 46% off; 2 of 2 go the right way. This missed our marks. A remanent value counts only the part of a film that is polar and switches."], "members": [{"member": "n = 0 (Hf32O64)", "r²SCAN+rVV10": 68.2, "r²SCAN": 69.3, "PBEsol": 67.7, "LDA": 67.4}, {"member": "n = 8 (Hf24Zr8O64)", "r²SCAN+rVV10": 67.7, "r²SCAN": 68.8, "PBEsol": 67.3, "LDA": 67.0}, {"member": "n = 16 (Hf16Zr16O64)", "r²SCAN+rVV10": 67.5, "r²SCAN": 68.6, "PBEsol": 67.1, "LDA": 66.9}, {"member": "n = 24 (Zr24Hf8O64)", "r²SCAN+rVV10": 66.9, "r²SCAN": 68.1, "PBEsol": 66.6, "LDA": 66.4}], "agreement": {"margin": 0.3, "all methods": {"on_each_member's_sign": {"agree": 4, "disagree": 0}, "on_each_pair's_order": {"agree": 5, "disagree": 0, "too_close_to_tell": 1}}, "r²SCAN against r²SCAN+rVV10": {"on_each_member's_sign": {"agree": 4, "disagree": 0}, "on_each_pair's_order": {"agree": 5, "disagree": 0, "too_close_to_tell": 1}, "mean_difference": 1.12, "mean_absolute_difference_as_percent_of_the_mean_size": 1.7, "mean_absolute_difference_in_changes_between_members_as_percent_of_their_mean_size": 7.3}, "PBEsol against r²SCAN+rVV10": {"on_each_member's_sign": {"agree": 4, "disagree": 0}, "on_each_pair's_order": {"agree": 5, "disagree": 0, "too_close_to_tell": 1}, "mean_difference": -0.4, "mean_absolute_difference_as_percent_of_the_mean_size": 0.6, "mean_absolute_difference_in_changes_between_members_as_percent_of_their_mean_size": 14.6}, "LDA against r²SCAN+rVV10": {"on_each_member's_sign": {"agree": 4, "disagree": 0}, "on_each_pair's_order": {"agree": 5, "disagree": 0, "too_close_to_tell": 1}, "mean_difference": -0.65, "mean_absolute_difference_as_percent_of_the_mean_size": 1.0, "mean_absolute_difference_in_changes_between_members_as_percent_of_their_mean_size": 24.4}}}]}